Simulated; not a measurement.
{"formula": "Ag5Rh2F12", "space_group": "C2/m", "property": "refractive index and optical absorption", "method": {"name": "r²SCAN by independent particles, moved to HSE06's gap, without excitons, local fields, phonons or spin–orbit coupling", "program": "dft", "known_error": "We have no test on magnets, and in our tests on 54 other crystals with direct gaps over 1.2 eV, it missed the refractive index measured below the gap by 3% on average."}, "notes": ["The onsets share the error of HSE06's gap. We have no test on such magnets, and in our tests on 44 magnetic insulators of 3d metals HSE06 missed the measured gap by 0.7 eV on average.", "The remaining notes are on the crystal's structure and ground state.", "r²SCAN can choose the wrong magnetic order, or give one to a crystal that really has none."], "caution": "Some of these results are doubtful; see the notes after them.", "values": {"refractive_index_at_long_wavelengths": 2.03, "electronic_permittivity": 4.16, "refractive_index_at_589_nm": 2.03, "refractive_index_at_589_nm_by_polarisation": {"at 7° from b": 1.11, "nearly perpendicular to the ab plane": 2.02, "at 4° from a": 2.94}, "birefringence_at_long_wavelengths": 0.33, "birefringence_at_589_nm": 1.827, "abbe_number": null, "onset_of_direct_absorption_at_1_per_μm_eV": 1.93, "onset_above_band_gap_eV": 0.06, "onset_of_direct_absorption_at_10_per_μm_eV": 1.94, "direct_absorption_at_589_nm_per_μm": 16, "efficiency_of_an_ideal_solar_cell_0.5_μm_thick_by_direct_absorption_percent": 23.4}, "structure": {"cell": {"a": 12.935, "b": 6.122, "c": 7.37, "beta": 108.73}, "sites": [["Ag", "2a", 0, 0, 0], ["Ag", "4i", 0.2867, 0, 0.1021], ["Ag", "4i", 0.3029, 0, 0.6932], ["Rh", "4h", 0, 0.2516, 0.5], ["F", "4i", -0.0044, 0, 0.3258], ["F", "4i", 0.4956, 0, 0.3204], ["F", "8j", 0.1301, 0.2346, 0.0536], ["F", "8j", 0.1604, 0.2613, 0.5807]], "relaxed_in": "r²SCAN", "starting_structure": "a calculated one from the Alexandria database"}, "ground_state": {"method": "r²SCAN", "program": "dft", "energy_above_hull_meV_per_atom": 56, "magnetic_order": "antiferromagnetic"}, "notes_on_the_results": {"notes": ["Every transition is moved up by 1.28 eV, which makes the least direct gap 1.93 eV, as in HSE06. The band gap in HSE06 is 1.88 eV, and without phonons nothing is absorbed between the two.", "The transition across r²SCAN's least direct gap is weak: its Kane energy 2|p|²/m is 0.08 eV, as a mean over polarisations. No transition at that point up to 3.0 eV higher has a mean Kane energy of 1 eV. But absorption is strong just above that gap, so the transition across the least direct gap doesn't describe the edge.", "The polarisations' onsets lie close together: their spread, from where one reaches 1 per μm to where all do, is 0.02 eV.", "Up to 9 eV, the mean ε₂, smoothed by 0.1 eV, has 5 peaks, of which the lowest in energy and the most prominent are 4.4 at 2.3 eV, 1.6 at 3.9 eV, 1.6 at 5.0 eV and 3.4 at 8.3 eV.", "Light of 589 nm lies above the direct gap, so the index there is the real part of a complex one, which we haven't tested and which can change fast with the wavelength. The mean index doesn't rise from 656 nm to 486, where it is 2.94 and 1.55, so it has no Abbe number.", "The mean indices, the absorption, its onsets and the efficiency are from n and k averaged over the three principal polarisations, whose permittivities are the eigenvalues of the complex tensor. The electronic permittivity is the mean of those eigenvalues in the static limit, and so needn't be the mean index squared. At 589 nm the three polarisations have indices of 1.12, 2.06 and 2.91, and coefficients 4πk/λ of 25, 8.9 and 15 per μm. The principal polarisations aren't all linear here, so their indices differ from those of linear ones, which give the birefringence. Where the polarisations differ much, a real film or powder can be far from their mean, depending on its grains' size and orientation. Strong transitions at lower photon energies push at least one polarisation's ε₁ near or below zero there. Local fields and those transitions' lifetimes would move and weaken that resonance, so the values at this wavelength are only rough.", "Sunlight (AM1.5G) offers 17.6 mA/cm² above the band gap of 1.88 eV, of which a film 500 nm thick on a mirror, with no reflection at its front, absorbs 16.2 by direct transitions. With only the radiative loss of a perfect absorber with that gap, a film's efficiency would be 23.4%. That is as uncertain as the absorption near the edge.", "The shift exceeds the gap that it corrects, so the strength of the absorption near the edge is uncertain. Where that absorption is strong, the index is uncertain too, even at long wavelengths. In a magnet one shift for all transitions is crude, and those within an ion's own shell, which colour many such crystals, are missing.", "The remaining notes are on the crystal's structure and ground state.", "Without a U, the gap in r²SCAN of a compound with moments on an open d shell can be several times too narrow."]}, "run_times": {"this_property": ["HSE06 single point with band energies (38 atoms, 18 k-points, bands at 8 k-points, spin-polarised): 85 s on 32 vCPUs (AMD EPYC).", "r²SCAN single point with independent-particle optics (38 atoms, 90 k-points, 350 bands, k·p interpolation between the k-points, spin-polarised): 4.0 min on 16 vCPUs (AMD EPYC).", "r²SCAN single point with independent-particle optics (38 atoms, 90 k-points, 1 k-point for the optics, 69 empty bands, spin-polarised): 2.1 min on 16 vCPUs (AMD EPYC).", "Together these used 2.4 vCPU-hours."]}}